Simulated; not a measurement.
{"formula": "Li2CoSnS4", "space_group": "Pc", "property": "piezoelectric response", "method": {"name": "r²SCAN, from the Berry phases and stresses of strained cells, the Born charges and the vibrations at Γ, at 0 K, with those charges from Berry phases, and with the electronic permittivity in PBEsol+U (U = 3.32 eV on Co), in its magnetic order and averaged over that order's domains", "program": "dft", "known_error": "In our tests of r²SCAN on three crystals like wurtzite, d₃₃ was 2 to 20% from the measured one, and a soft crystal's coefficients, or those whose electrons' and atoms' parts largely cancel, can be much further off; none of those tests was on a magnet."}, "notes": ["The coefficients are the independent ones of one structural domain, in Voigt's notation, with x along a and y in the plane of a and b. e is for a held strain, and d for a free crystal. Both change sign in the inverted crystal.", "The values leave out spin–orbit coupling.", "The remaining notes are on the crystal's structure and ground state.", "r²SCAN can choose the wrong magnetic order, or give one to a crystal that really has none."], "caution": "Some of these results are doubtful; see the notes after them.", "structure": {"cell": {"a": 6.365, "b": 6.707, "c": 10.184, "beta": 128.68}, "sites": [["Li", "2a", 0, 0.1628, 0], ["Li", "2a", 0.2536, 0.3359, 0.753], ["Co", "2a", 0.5018, 0.1725, 0.5041], ["Sn", "2a", 0.7454, 0.3282, 0.2501], ["S", "2a", 0.1354, 0.1752, 0.4995], ["S", "2a", 0.3767, 0.3169, 0.2607], ["S", "2a", 0.6195, 0.1504, 0.0041], ["S", "2a", 0.8565, 0.3306, 0.7406]], "relaxed_in": "r²SCAN", "starting_structure": "a measured one from the Crystallography Open Database"}, "values": {"largest_longitudinal_e_C_per_m2": 0.23, "largest_longitudinal_d_pC_per_N": 4.6, "largest_shear_d_pC_per_N": 7.4, "size_of_hydrostatic_d_pC_per_N": 0.5, "largest_longitudinal_g_mV_m_per_N": 61.0, "largest_thickness_coupling_k2_percent": 0.9, "largest_shear_thickness_coupling_k2_percent": 1.6, "largest_clamped_film_e31f_C_per_m2": 0.21, "largest_harvesting_figure_GPa": 0.61, "e_C_per_m2": {"e11": -0.22, "e12": 0.13, "e13": 0.13, "e15": 0.05, "e24": -0.06, "e26": 0.1, "e31": 0.05, "e32": -0.06, "e33": -0.01, "e35": 0.08}, "d_pC_per_N": {"d11": -4.3, "d12": 2.1, "d13": 2.8, "d15": 2.7, "d24": -3.0, "d26": 6.7, "d31": 1.0, "d32": -1.1, "d33": 0.0, "d35": 4.5}, "elastic_constants_GPa": {"C11": 79.2, "C12": 24.8, "C13": 25.4, "C22": 71.7, "C23": 33.6, "C33": 61.0, "C44": 20.4, "C55": 18.6, "C66": 15.2, "C15": 0.4, "C25": -0.1, "C35": -0.6, "C46": 0.8}}, "ground_state": {"method": "r²SCAN", "program": "dft", "energy_above_hull_meV_per_atom": 0, "magnetic_order": "antiferromagnetic"}, "notes_on_the_results": {"notes": ["Those differ slightly, which adds to the error of any difference between the runs, and can by itself fail a check.", "Perturbation theory here doesn't take r²SCAN with spin, so the electronic permittivity, on which k² and g rest in part, is PBEsol+U's. HSE06 gave no electronic permittivity. The response to a field didn't converge with the k-points of our usual mesh, and no finer one was run. So PBEsol stood in for HSE06, with a U of 3.32 eV on Co. In our tests PBEsol+U's value was 8 to 34% above HSE06's in seven magnets, and 81% in one with a narrow gap, so it doesn't compare well with another crystal's in HSE06.", "The longitudinal e is largest in size along (x, y, z) = (−0.99, 0.00, 0.11), at +0.23 C/m². Of that, −0.47 comes from the electrons with the atoms held, and +0.70 from the atoms' shifts.", "A plate's most nearly longitudinal thickness vibration has a coupling k² of up to 0.9%, with the plate's normal along (x, y, z) = (−0.99, 0.00, 0.13). Along it, the static permittivity with the cell held is 8.2, and the stiffness against stretching is 78 GPa. A shear thickness vibration's k² is up to 1.6%, with the normal along (x, y, z) = (0.89, 0.00, 0.46). Its motion is along (x, y, z) = (−0.36, 0.00, 0.93), with an e of 0.15 C/m² in size and a stiffness at zero field of 20.0 GPa. The static permittivity along that normal is 8.0.", "In a film that its substrate holds in the plane, the transverse coefficient e₃₁,f, which is the charge on its faces for a stretch in the plane, is up to 0.21 C/m² in size, with the film's normal along (x, y, z) = (−0.99, 0.00, 0.13). With that normal, e₃₁,f is −0.21 C/m² for any stretch in the plane. Of the −0.21, +0.35 comes from the electrons with the atoms held, and −0.56 from the atoms' shifts, to which the vibration at 346 cm⁻¹ (65% S, 25% Li and 10% Sn, by kinetic energy) gives −0.37. The harvesting figure e₃₁,f²/ε is up to 0.61 GPa, with the normal along (x, y, z) = (−0.99, 0.00, 0.13), where the film's relative permittivity is 8.3.", "In size, the largest longitudinal d is 4.6 pC/N, along (x, y, z) = (−0.99, 0.00, 0.13). The largest voltage coefficient g of a plate with electrodes on its faces, which is d over the free crystal's permittivity, both along its normal, is 61.0 mV m/N, along (x, y, z) = (−0.99, 0.00, 0.13). The largest shear coefficient of any cut is 7.4 pC/N in size, with the field along (x, y, z) = (0.91, 0.00, 0.42), and the shear in a plane that contains the field. The hydrostatic coefficient, which is the polarisation that an equal pressure on all sides gives, is 0.5 pC/N in size.", "For comparison, the crystal was relaxed again and calculated wholly in PBEsol, with a U of 3.32 eV on Co. Its volume there is 1.5% smaller. Its gap on the k-mesh is then 1.72 eV. That gives a largest longitudinal e of 0.25 C/m² and d of 5.7 pC/N. That relaxation, and any run in PBEsol with phonons or Berry phases, count in this record's times, but not in its values.", "The remaining notes are on the crystal's structure and ground state.", "Without a U, the gap in r²SCAN of a compound with moments on an open d shell can be several times too narrow."]}, "run_times": {"this_property": ["r²SCAN finite-difference Γ-point phonons with their ground state (32 atoms, 30 k-points, spin-polarised): 40 min on 16 vCPUs (AMD EPYC).", "r²SCAN single point with Berry-phase polarisation, 110 runs (32 atoms, spin-polarised): from 34 s to 1.9 min (both of those: 50 k-points) on 16 vCPUs, summing to 2.1 h.", "HSE06 single point (32 atoms, 9 k-points, spin-polarised): 68 s on 16 vCPUs (AMD EPYC).", "HSE06 DFPT permittivity and Born charges with their ground state (32 atoms, 9 k-points, spin-polarised): 2.3 h on 32 vCPUs (AMD EPYC).", "PBEsol+U single point, 4 runs (32 atoms, spin-polarised): from 15 s (18 k-points) to 49 s (60 k-points) on 16 vCPUs (AMD EPYC), summing to 1.9 min.", "PBEsol+U search for the lowest filling of the orbitals (32 atoms, 9 k-points, spin-polarised, light settings): 69 s on 4 vCPUs (AMD EPYC).", "PBEsol+U single point with band energies, 4 runs (32 atoms, 60 k-points, spin-polarised): from 76 s (bands at 29 k-points) to 1.7 min (bands at 61 k-points) on 16 vCPUs (AMD EPYC), summing to 5.8 min.", "PBEsol+U DFPT permittivity and Born charges with their ground state (32 atoms, 9 k-points, spin-polarised): 7.2 min on 16 vCPUs (AMD EPYC).", "PBEsol+U DFPT permittivity and Born charges with their ground state (32 atoms, 30 k-points, further k-points of its own for the field's response, spin-polarised): 5.5 min on 16 vCPUs (AMD EPYC).", "PBEsol+U relaxation (32 atoms, 18 k-points, spin-polarised, 5 steps): 40 s on 16 vCPUs (AMD EPYC).", "PBEsol+U DFPT Γ-point phonons, permittivity and Born charges with their ground state (32 atoms, 30 k-points, further k-points of its own for the field's response, spin-polarised): 22 min on 16 vCPUs (AMD EPYC).", "PBEsol+U single point with Berry-phase polarisation, 13 runs (32 atoms, 90 k-points, spin-polarised): 72 s to 1.8 min each on 16 vCPUs (AMD EPYC), summing to 18 min.", "Together these used 136 vCPU-hours."]}}